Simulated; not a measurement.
{"formula": "K2PtS2", "space_group": "Immm", "property": "Bader charges", "method": {"name": "r²SCAN, with Bader's analysis of the density", "program": "our DFT code", "known_error": "In our tests on over 100 crystals, our DFT code's and VASP's mean charges of an element differed by 0.01 e in the median, and by about 0.3 e at most, in perchlorates, where our DFT code's match a calculation with all the electrons."}, "notes": ["A Bader charge is not an oxidation state: in a salt it's usually smaller, and in an alloy it also counts how the atoms share the space.", "Our own script averages the atoms' charges, and gives any maximum of the density on a bond between two like atoms of a non-metal or metalloid to those atoms.", "The values leave out spin–orbit coupling.", "The remaining notes are on the crystal's structure and ground state.", "The gap in r²SCAN is typically 20 to 30% too narrow, by our tests."], "values": {"mean_charges_e": {"K": 0.8, "Pt": 0.06, "S": -0.83}, "mean_basin_volumes_Å3": {"K": 20.5, "Pt": 24.1, "S": 27.8}}, "structure": {"cell": {"a": 3.617, "b": 7.106, "c": 9.402}, "sites": [["K", "4i", 0, 0, 0.3069], ["Pt", "2b", 0, 0.5, 0.5], ["S", "4g", 0, 0.2163, 0]], "relaxed_in": "r²SCAN", "starting_structure": "a measured one from the Crystallography Open Database"}, "ground_state": {"method": "r²SCAN", "program": "our DFT code", "energy_above_hull_meV_per_atom": 0, "magnetic_order": "none"}, "notes_on_the_results": {"notes": ["The remaining notes are on the crystal's structure and ground state.", "An estimate puts this formula's other structure higher. It rests on a stored DFT result in VASP's r²SCAN+D3, shifted by a fit to the scale of our DFT code's r²SCAN. Only the shift depends on a structure that a learned potential relaxed."]}, "run_times": {"this_property": ["Our DFT code, r²SCAN single point with Bader charges (5 atoms, 320 k-points): 6 s on 4 vCPUs (AMD EPYC)."]}}